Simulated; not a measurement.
{"formula": "Bi6GeSe10", "space_group": "R-3m", "property": "lattice thermal conductivity", "of": {"temperature_K": 300}, "method": {"name": "harmonic phonons by finite displacements in r²SCAN+rVV10", "program": "Our DFT code for the forces and phonopy 4.13 for the interpolation, with our own scripts for the force constants and sums", "known_error": "In our tests of r²SCAN, 11 of 136 crystals with a measured structure had an imaginary mode, and in 7 crystals whose lowest mode was at 20i to 73i cm⁻¹, VASP's lay within 9 cm⁻¹ of it."}, "notes": ["Wavevectors q are in the reciprocal axes of the conventional cell.", "The vibrations are calculated without spin–orbit coupling, which can shift them with such heavy atoms.", "The remaining notes are on the crystal's structure and ground state.", "The ground state's band edges weren't searched for again with spin–orbit coupling, so its gap with that may be too wide. The ground state's two gaps alone don't show whether spin–orbit coupling has inverted the bands.", "Without spin–orbit coupling, the gap in r²SCAN+rVV10 of a compound of Pb, Bi or Po can be far wider than the real one, as it is in PbTe and Bi₂Te₃.", "With spin–orbit coupling a gap in r²SCAN+rVV10 is usually too narrow, unless the bands are inverted, so it needn't be nearer the real one than the gap without."], "caution": "Some of these results are doubtful; see the notes after them.", "structure": {"cell": {"a": 4.123, "c": 97.744}, "sites": [["Ge", "3a", 0, 0, 0], ["Bi", "6c", 0, 0, 0.2367], ["Bi", "6c", 0, 0, 0.2974], ["Bi", "6c", 0, 0, 0.4697], ["Se", "6c", 0, 0, 0.0519], ["Se", "6c", 0, 0, 0.1165], ["Se", "6c", 0, 0, 0.181], ["Se", "6c", 0, 0, 0.3492], ["Se", "6c", 0, 0, 0.4139]], "relaxed_in": "r²SCAN+rVV10", "starting_structure": "a guess, made by putting other elements into a known structure and scaling its cell"}, "values": {"conductivity_W_per_m_K": null}, "ground_state": {"method": "r²SCAN+rVV10", "program": "our DFT code", "energy_above_hull_meV_per_atom": 12, "magnetic_order": "none"}, "notes_on_the_results": {"notes": ["No conductivity was calculated, since the Boltzmann equation needs every phonon to be real.", "There are imaginary modes at 4 of the 4 wavevectors that were calculated. The lowest calculated mode is 28i cm⁻¹ at q = (1/2, 0, 1/2). It has 60% of its kinetic energy on Ge, 27% on Se and 13% on Bi. Ge moves furthest. So the crystal would distort at 0 K, unless zero-point motion prevents it. Heat can make such a structure stable, which harmonic phonons can't show."]}, "run_times": {"this_property": ["Our DFT code, r²SCAN+rVV10 single point, 64 runs: from 16 s (17 atoms, 200 k-points) to 6.9 min (34 atoms, 100 k-points) on 16 vCPUs (AMD EPYC), summing to 3.0 h.", "Our DFT code, r²SCAN DFPT permittivity and Born charges with their ground state (17 atoms, 100 k-points, further k-points of its own for the field's response): 3.1 min on 16 vCPUs (AMD EPYC).", "phonopy, phonon spectrum and thermal properties from given force constants (17 atoms): 10 s on 4 vCPUs (Intel Xeon).", "phonopy, phonon density of states from given force constants (17 atoms): 4 s on 4 vCPUs (Intel Xeon).", "Together these used 48 vCPU-hours."]}}